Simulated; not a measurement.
{"formula": "YMgNi", "space_group": "P-62m", "property": "Bader charges", "method": {"name": "r²SCAN, with Bader's analysis of the density", "program": "our DFT code", "known_error": "In our tests on over 100 crystals, our DFT code's and VASP's mean charges of an element differed by 0.01 e in the median, and by about 0.3 e at most, in perchlorates, where our DFT code's match a calculation with all the electrons."}, "notes": ["Sites are numbered by element in the order of the structure's list, and are given only where an element's atoms differ by 0.05 e or more.", "A Bader charge is not an oxidation state: in a salt it's usually smaller, and in an alloy it also counts how the atoms share the space.", "Our own script averages the atoms' charges, and gives any maximum of the density on a bond between two like atoms of a non-metal or metalloid to those atoms.", "Electrons between the atoms, as in an electride, count as an atom's unless the density has a maximum there."], "structure": {"cell": {"a": 7.287, "c": 3.922}, "sites": [["Y", "3f", 0.4131, 0, 0], ["Mg", "3g", 0.7587, 0, 0.5], ["Ni", "1a", 0, 0, 0], ["Ni", "2d", "1/3", "2/3", 0.5]], "relaxed_in": "r²SCAN", "starting_structure": "a calculated one from the Alexandria database"}, "values": {"mean_charges_e": {"Y": 1.46, "Mg": 1.29, "Ni": -2.75}, "charges_of_unlike_sites_e": {"Ni1": -3.25, "Ni2": -2.49}, "mean_basin_volumes_Å3": {"Y": 17.6, "Mg": 8.2, "Ni": 34.3}}, "ground_state": {"method": "r²SCAN", "program": "our DFT code", "energy_above_hull_meV_per_atom": 33, "magnetic_order": "none"}, "notes_on_the_results": {"notes": ["The remaining notes are on the crystal's structure and ground state.", "The crystal lies 33 meV per atom above another structure of this formula, one built by analogy in space group Cmcm."]}, "run_times": {"this_property": ["Our DFT code, r²SCAN single point with Bader charges (9 atoms, 637 k-points): 47 s on 4 vCPUs (Intel Xeon)."]}}